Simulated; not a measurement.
{"formula": "Ca2Cu5Al12", "space_group": "R-3m", "property": "relaxed structure and formation energy", "method": {"name": "r²SCAN", "program": "dft", "known_error": "On alloys and other crystals with few anions or none in our tests, it missed measured formation enthalpies by 0.05 eV per atom and volumes by 1.5% on average. Its competing phases and elements may have used any of our builds. Put on one zero, their energies agreed within 0.13 meV per atom in nine of ten, but about one magnetic run in fifty ended in another state."}, "notes": ["A learned potential took the relaxation's first steps, and DFT finished it. No distortion of lower symmetry was looked for, except any that an order of spins or orbitals brings, so the crystal may be unstable against one.", "The hull is built from a list of measured and predicted phases of these elements, in the same method. Most of those were relaxed by a learned potential and then loosely by DFT, which in a few left the potential's cell as it was.", "In our tests the cohesive energies of 22 transition metals missed by 0.4 eV per atom on average, and a compound carries its elements' errors in proportion.", "The states at the Fermi level are averaged over about 0.1 eV.", "A label such as Cu1 counts that element's sites, in the structure's order.", "The formation energy is relative to fcc Ca, fcc Cu and fcc Al.", "Our list of phases has no other structure of this formula, so none was compared."], "values": {"formation_energy_eV_per_atom": -0.216, "energy_above_hull_meV_per_atom": 89, "cohesive_energy_eV_per_atom": 3.73, "band_gap_eV": 0.0, "states_at_fermi_level_per_eV_per_atom": 0.33, "unenhanced_sommerfeld_coefficient_mJ_per_K2_per_mol_of_atoms": 0.77, "density_g_per_cm3": 3.88, "volume_Å3_per_atom": 16.24, "magnetic_order": "none", "dimensions_of_bonding": 3, "is_polar": false, "nearest_neighbours_Å": {"Cu–Al": 2.55, "Cu–Cu": 2.6, "Ca–Al": 3.22}, "neighbours": {"Ca": "15 Al at 3.22 to 3.51 Å and 4 Cu (1 at 3.25 and 3 at 3.49 Å)", "Cu1": "4 Cu (1 at 2.60 and 3 at 2.75 Å), 9 Al (3 at 2.73 and 6 at 2.90 Å) and 1 Ca at 3.25 Å", "Cu2": "8 Al (4 at 2.55 and 4 at 2.58 Å), 2 Cu at 2.75 Å and 2 Ca at 3.49 Å [icosahedron]", "Al1": "4 Cu (2 at 2.58 and 2 at 2.90 Å), 6 Al (2 at 2.59, 2 at 2.73 and 2 at 2.78 Å) and 2 Ca at 3.22 Å [distorted icosahedron]", "Al2": "3 Cu (2 at 2.55 and 1 at 2.73 Å), 6 Al (2 at 2.71, 2 at 2.73 and 2 at 2.78 Å) and 3 Ca (1 at 3.29, 1 at 3.30 and 1 at 3.51 Å) [distorted icosahedron]"}, "lowest_mixture_of_other_formulas": [{"formula": "CaCu2Al5", "space_group": "Immm", "share_of_atoms": 0.842, "formation_energy_eV_per_atom": -0.323, "structure_is_from": "Alexandria"}, {"formula": "CuAl2", "space_group": "Fm-3m", "share_of_atoms": 0.158, "formation_energy_eV_per_atom": -0.211, "structure_is_from": "the Materials Project"}], "energy_above_that_mixture_meV_per_atom": 89}, "structure": {"cell": {"a": 8.983, "c": 13.242}, "sites": [["Ca", "6c", 0, 0, 0.3434], ["Cu", "6c", 0, 0, 0.0982], ["Cu", "9d", 0.5, 0, 0.5], ["Al", "18f", 0.2886, 0, 0], ["Al", "18h", 0.1605, 0.8395, 0.1807]], "relaxed_in": "r²SCAN", "before_relaxation": {"source": "a calculated one from the Alexandria database", "space_group": "R-3m", "cell": {"a": 9.042, "c": 13.386}, "sites": [["Ca", "6c", 0, 0, 0.3433], ["Cu", "6c", 0, 0, 0.099], ["Cu", "9d", 0.5, 0, 0.5], ["Al", "18f", 0.2897, 0, 0], ["Al", "18h", 0.1613, 0.8387, 0.1813]]}}, "notes_on_the_results": {"notes": ["No moments survive from a start with parallel spins."]}, "run_times": {"relaxation_and_ground_state": ["The learned potential PET-MAD, first guess at the structure, which DFT may not use (19 atoms): 16 s on 4 vCPUs (Intel Xeon).", "r²SCAN single point, 2 runs (19 atoms): 6 s (5×5×5 k-mesh, light settings) and 16 s (32 k-points, spin-polarised) on 4 vCPUs.", "r²SCAN single point, 2 runs (19 atoms): 9 s (400 k-points) and 9 s (5×5×5 k-mesh, spin-polarised, light settings) on 16 vCPUs.", "r²SCAN relaxation, 2 runs (19 atoms): 13 s (175 k-points, 5 steps) and 28 s (400 k-points, 4 steps) on 16 vCPUs (Intel Xeon).", "r²SCAN single point with band energies (19 atoms, 175 k-points, bands at 98 k-points): 8 s on 16 vCPUs (AMD EPYC).", "Together these used 20 vCPU-minutes."]}}